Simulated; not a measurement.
{"formula": "InAl7N8", "space_group": "Cm", "property": "infrared spectrum", "method": {"name": "r²SCAN, from the harmonic vibrations at Γ and the Born charges", "program": "dft", "known_error": "In our tests of r²SCAN on 200 measured infrared and Raman lines of 41 crystals, half of the frequencies were within 1.6% and nine in ten within 7%, soft ones worst, but no intensity was compared with a measurement."}, "notes": ["By symmetry, the optical modes are 26A′ + 19A″, seen in both Raman and infrared spectra.", "The lines are at their harmonic, transverse frequencies. Stability away from Γ wasn't calculated. Intensities are areas, averaged over directions and for a mole of the formula as it's written. A relative one has the largest as 100. Brackets give the direction of the field that is absorbed. Only the main shares of the kinetic energy are given. A line with no motion named may still stretch bonds.", "The remaining notes are on the crystal's structure and ground state.", "The gap in r²SCAN is typically 20 to 30% too narrow, by our tests."], "values": {"infrared_active_lines": 45, "strongest_line_cm-1": 651, "its_intensity_km_per_mol": 3559, "total_intensity_km_per_mol": 16669, "highest_polar_longitudinal_frequency_cm-1": 882, "lines": [{"frequency_cm-1": 147, "symmetry": "A″ (∥ b)", "relative_intensity": 0, "raman_active": true, "kinetic_energy": "In 57%, Al 27%, N 16%"}, {"frequency_cm-1": 154, "symmetry": "A′ (⊥ b)", "relative_intensity": 0, "raman_active": true, "kinetic_energy": "In 57%, Al 26%, N 16%"}, {"frequency_cm-1": 164, "symmetry": "A′ (⊥ b)", "relative_intensity": 0, "raman_active": true, "kinetic_energy": "In 60%, Al 26%"}, {"frequency_cm-1": 232, "symmetry": "A″ (∥ b)", "relative_intensity": 0, "raman_active": true, "kinetic_energy": "Al 70%, N 30%"}, {"frequency_cm-1": 260, "symmetry": "A′ (⊥ b)", "relative_intensity": 0, "raman_active": true, "kinetic_energy": "Al 71%, N 27%"}, {"frequency_cm-1": 269, "symmetry": "A″ (∥ b)", "relative_intensity": 0, "raman_active": true, "kinetic_energy": "Al 72%, N 27%"}, {"frequency_cm-1": 280, "symmetry": "A′ (⊥ b)", "relative_intensity": 0, "raman_active": true, "kinetic_energy": "Al 76%, N 24%"}, {"frequency_cm-1": 283, "symmetry": "A″ (∥ b)", "relative_intensity": 0, "raman_active": true, "kinetic_energy": "Al 77%, N 23%"}, {"frequency_cm-1": 295, "symmetry": "A′ (⊥ b)", "relative_intensity": 0, "raman_active": true, "kinetic_energy": "Al 80%, N 19%"}, {"frequency_cm-1": 295, "symmetry": "A″ (∥ b)", "relative_intensity": 0, "raman_active": true, "kinetic_energy": "Al 75%, N 24%"}, {"frequency_cm-1": 301, "symmetry": "A′ (⊥ b)", "relative_intensity": 0, "raman_active": true, "kinetic_energy": "Al 78%, N 22%"}, {"frequency_cm-1": 302, "symmetry": "A″ (∥ b)", "relative_intensity": 0, "raman_active": true, "kinetic_energy": "Al 78%, N 22%"}, {"frequency_cm-1": 336, "symmetry": "A″ (∥ b)", "relative_intensity": 0, "raman_active": true, "kinetic_energy": "Al 79%, N 20%"}, {"frequency_cm-1": 382, "symmetry": "A′ (⊥ b)", "relative_intensity": 1, "raman_active": true, "kinetic_energy": "Al 84%"}, {"frequency_cm-1": 465, "symmetry": "A′ (⊥ b)", "relative_intensity": 1, "raman_active": true, "kinetic_energy": "Al 74%, N 19%"}, {"frequency_cm-1": 498, "symmetry": "A′ (⊥ b)", "relative_intensity": 2, "raman_active": true, "kinetic_energy": "Al 78%, N 20%"}, {"frequency_cm-1": 509, "symmetry": "A″ (∥ b)", "relative_intensity": 4, "raman_active": true, "kinetic_energy": "Al 71%, N 20%"}, {"frequency_cm-1": 516, "symmetry": "A′ (⊥ b)", "relative_intensity": 5, "raman_active": true, "kinetic_energy": "Al 88%"}, {"frequency_cm-1": 540, "symmetry": "A′ (⊥ b)", "relative_intensity": 0, "raman_active": true, "kinetic_energy": "Al 85%"}, {"frequency_cm-1": 544, "symmetry": "A′ (⊥ b)", "relative_intensity": 0, "raman_active": true, "kinetic_energy": "Al 82%, N 18%"}, {"frequency_cm-1": 551, "symmetry": "A″ (∥ b)", "relative_intensity": 0, "raman_active": true, "kinetic_energy": "Al 89%"}, {"frequency_cm-1": 592, "symmetry": "A′ (⊥ b)", "relative_intensity": 76, "raman_active": true, "kinetic_energy": "N 68%, Al 31%", "motion": "stretches Al–N"}, {"frequency_cm-1": 599, "symmetry": "A″ (∥ b)", "relative_intensity": 2, "raman_active": true, "kinetic_energy": "N 78%, Al 22%", "motion": "stretches Al–N"}, {"frequency_cm-1": 609, "symmetry": "A′ (⊥ b)", "relative_intensity": 25, "raman_active": true, "kinetic_energy": "N 75%, Al 24%", "motion": "stretches Al–N"}, {"frequency_cm-1": 611, "symmetry": "A′ (⊥ b)", "relative_intensity": 48, "raman_active": true, "kinetic_energy": "N 74%, Al 25%", "motion": "stretches Al–N"}, {"frequency_cm-1": 617, "symmetry": "A″ (∥ b)", "relative_intensity": 31, "raman_active": true, "kinetic_energy": "N 72%, Al 28%", "motion": "stretches Al–N"}, {"frequency_cm-1": 618, "symmetry": "A′ (⊥ b)", "relative_intensity": 27, "raman_active": true, "kinetic_energy": "N 73%, Al 26%", "motion": "stretches Al–N"}, {"frequency_cm-1": 624, "symmetry": "A″ (∥ b)", "relative_intensity": 2, "raman_active": true, "kinetic_energy": "N 78%, Al 22%", "motion": "stretches Al–N"}, {"frequency_cm-1": 634, "symmetry": "A′ (⊥ b)", "relative_intensity": 5, "raman_active": true, "kinetic_energy": "N 77%, Al 22%", "motion": "stretches Al–N"}, {"frequency_cm-1": 637, "symmetry": "A″ (∥ b)", "relative_intensity": 0, "raman_active": true, "kinetic_energy": "N 81%, Al 18%", "motion": "stretches Al–N"}, {"frequency_cm-1": 639, "symmetry": "A′ (⊥ b)", "relative_intensity": 6, "raman_active": true, "kinetic_energy": "N 74%, Al 25%", "motion": "stretches Al–N"}, {"frequency_cm-1": 651, "symmetry": "A″ (∥ b)", "relative_intensity": 100, "raman_active": true, "kinetic_energy": "N 69%, Al 31%", "motion": "stretches Al–N"}, {"frequency_cm-1": 651, "symmetry": "A′ (⊥ b)", "relative_intensity": 49, "raman_active": true, "kinetic_energy": "N 75%, Al 24%", "motion": "stretches Al–N"}, {"frequency_cm-1": 655, "symmetry": "A′ (⊥ b)", "relative_intensity": 48, "raman_active": true, "kinetic_energy": "N 67%, Al 33%", "motion": "stretches Al–N"}, {"frequency_cm-1": 665, "symmetry": "A″ (∥ b)", "relative_intensity": 0, "raman_active": true, "kinetic_energy": "N 70%, Al 30%", "motion": "stretches Al–N"}, {"frequency_cm-1": 678, "symmetry": "A″ (∥ b)", "relative_intensity": 0, "raman_active": true, "kinetic_energy": "N 75%, Al 25%", "motion": "stretches Al–N"}, {"frequency_cm-1": 684, "symmetry": "A′ (⊥ b)", "relative_intensity": 4, "raman_active": true, "kinetic_energy": "N 84%, Al 16%", "motion": "stretches Al–N"}, {"frequency_cm-1": 694, "symmetry": "A″ (∥ b)", "relative_intensity": 0, "raman_active": true, "kinetic_energy": "N 77%, Al 23%", "motion": "stretches Al–N"}, {"frequency_cm-1": 709, "symmetry": "A′ (⊥ b)", "relative_intensity": 3, "raman_active": true, "kinetic_energy": "N 94%", "motion": "stretches Al–N"}, {"frequency_cm-1": 713, "symmetry": "A′ (⊥ b)", "relative_intensity": 0, "raman_active": true, "kinetic_energy": "N 89%", "motion": "stretches Al–N"}, {"frequency_cm-1": 719, "symmetry": "A″ (∥ b)", "relative_intensity": 8, "raman_active": true, "kinetic_energy": "N 89%", "motion": "stretches Al–N"}, {"frequency_cm-1": 724, "symmetry": "A′ (⊥ b)", "relative_intensity": 5, "raman_active": true, "kinetic_energy": "N 98%", "motion": "stretches Al–N"}, {"frequency_cm-1": 733, "symmetry": "A′ (⊥ b)", "relative_intensity": 1, "raman_active": true, "kinetic_energy": "N 97%"}, {"frequency_cm-1": 742, "symmetry": "A″ (∥ b)", "relative_intensity": 2, "raman_active": true, "kinetic_energy": "N 92%", "motion": "stretches Al–N"}, {"frequency_cm-1": 759, "symmetry": "A′ (⊥ b)", "relative_intensity": 11, "raman_active": true, "kinetic_energy": "N 87%", "motion": "stretches Al–N"}]}, "structure": {"cell": {"a": 10.17, "b": 6.314, "c": 7.463, "beta": 132.77}, "sites": [["In", "2a", 0, 0, 0], ["Al", "2a", 0.0872, 0, 0.6678], ["Al", "2a", 0.5007, 0, 0.0077], ["Al", "2a", 0.5767, 0, 0.6676], ["Al", "4b", 0.2497, 0.2528, 0.5039], ["Al", "4b", 0.3372, 0.2498, 0.1753], ["N", "2a", 0.2086, 0, 0.0022], ["N", "2a", 0.277, 0, 0.6696], ["N", "2a", 0.6919, 0, 0.0059], ["N", "2a", 0.7505, 0, 0.6437], ["N", "4b", 0.0273, 0.2674, 0.1858], ["N", "4b", 0.4389, 0.2528, 0.5055]], "relaxed_in": "r²SCAN", "starting_structure": "an ordered model of a disordered alloy, made by putting other elements into a structure from the Materials Project or the Crystallography Open Database and relaxing it with the learned potential PET-OMat"}, "ground_state": {"method": "r²SCAN", "program": "dft", "energy_above_hull_meV_per_atom": 46, "magnetic_order": "none"}, "notes_on_the_results": {"notes": ["The Born charges, as means over directions and each element's atoms, are 2.61 for In, 2.60 for Al and −2.60 for N."]}, "run_times": {"this_property": ["r²SCAN DFPT Γ-point phonons, permittivity and Born charges with their ground state (16 atoms, 63 k-points, 63-point k-mesh for the density and further k-points of its own for the field's response): 34 s on 16 vCPUs (Intel Xeon)."]}}